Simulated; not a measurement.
{"formula": "ZrGe2", "space_group": "Cmcm", "property": "dilute substitutional solute", "of": {"solute": "Ru"}, "method": {"name": "r²SCAN supercell, relaxed in a fixed cell and corrected for its strain", "program": "dft", "known_error": "In pure non-magnetic metals, plain r²SCAN missed 22 measured heats of solution by 0.13 eV on average and up to 0.5, 32 changes of volume by 0.6 Å³ and up to 3.8, with transition metals' the worst, and 18 bindings with a vacancy by 0.07 eV and up to 0.2, and all three heats at saturation were 0.3 to 0.7 eV too high; no compound was checked."}, "notes": ["One atom of Ru took the place of one of Ge or Zr in a supercell of 54 atoms that repeats every 9.5 Å, and the atoms were relaxed in the fixed cell. Each of three unlike sites was calculated.", "An element's sites are numbered in the order in which the structure lists them."], "values": {"replaces": "Ge", "site": ["Ge", "4c", 0, 0.7496, 0.25], "heat_of_solution_from_its_element_eV": 0.64, "chemical_potential_of_the_replaced_atom_for_that_heat_from_its_element_eV": -0.13, "heat_of_solution_at_saturation_eV": 1.45, "change_of_volume_Å3_per_solute_atom": -2.8}, "structure": {"cell": {"a": 3.815, "b": 15.235, "c": 3.77}, "sites": [["Zr", "4c", 0, 0.1062, 0.25], ["Ge", "4c", 0, 0.4425, 0.25], ["Ge", "4c", 0, 0.7496, 0.25]], "relaxed_in": "r²SCAN", "starting_structure": "a measured one from the Crystallography Open Database"}, "ground_state": {"method": "r²SCAN", "program": "dft", "energy_above_hull_meV_per_atom": 0, "magnetic_order": "none"}, "notes_on_the_results": {"notes": ["Its heat of solution on Ge2 is 0.64 eV, counted from hcp Ru (space group P6_3/mmc). That is for the growth of the host that favours the solute most, with a chemical potential, counted from the element at 0 K, of −0.13 eV for Ge, in equilibrium with solid ZrGe from the Materials Project. The heat would be 1.26 eV on Ge1 and 1.47 eV on Zr, in the growth that favours each. So those differences needn't be site preferences. The Ru prefers the site of Ge2 to that of Zr by 1.08 eV where the host is grown poorest in Ge, and the site of Ge2 to that of Zr by 0.70 eV where it is poorest in Zr. At saturation the heat on Ge2 is 1.45 eV, with chemical potentials, counted from the elements at 0 K, of −0.81 eV for Ru and −0.13 eV for Ge, in equilibrium with solid ZrRuGe from the Materials Project. The higher the heat at saturation, the less dissolves.", "With the Ru on Ge2, relaxing moves the nearest atoms: 4 Ge by 0.10 Å inwards; 4 Zr by 0.03 Å inwards. The Ru ends 0.04 Å off the site, and as nearest neighbours has 4 Ge at 2.58 Å and 4 Zr at 2.85 to 2.89 Å. By the cell's stress and the host's bulk modulus, each atom of Ru would shrink the crystal by 2.8 Å³, or 15% of a mean atom's volume. The Ru has next to no moment.", "On Ge1 the Ru would change the volume by −1.3 Å³, has a moment of 0.52 μB, and has 2 Ge at 2.55 Å and 4 Zr at 2.78 Å. On Zr it would change the volume by −4.6 Å³, ends 0.65 Å off the site, has next to no moment, and has 8 Ge at 2.50 to 2.80 Å.", "No site between the atoms was calculated. Each cell was relaxed again after the Ru had been pushed 0.3 Å off its place, so that no symmetry could hold it. That gained no more than 0.02 eV. A lower form may still have been missed. Zero-point motion and the entropy of vibrations are left out."]}, "run_times": {"this_property": ["Choice of a supercell: 3 s on 16 vCPUs (Intel Xeon).", "r²SCAN single point (6 atoms, 1,296 k-points): 17 s on 4 vCPUs (Intel Xeon 6975P-C).", "r²SCAN single point, 2 runs (6 atoms, 1,296 k-points): 18 to 20 s each on 4 vCPUs (AMD EPYC).", "r²SCAN single point, 6 runs (54 atoms): from 51 s (16 k-points, spin-polarised) to 4.3 min (144 k-points, spin-polarised) on 16 vCPUs (AMD EPYC), summing to 10 min.", "r²SCAN relaxation in a fixed cell, 10 runs (54 atoms, 16 k-points): from 21 s (4 steps) to 3.4 min (spin-polarised, 6 steps) on 16 vCPUs (AMD EPYC), summing to 11 min.", "Together these used 5.9 vCPU-hours.", "Its runs, timed or not, include those on the perfect crystal, but not any shared ones behind its elements' energies and its competing phases."]}}